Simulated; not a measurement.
{"formula": "Y2Ag3GeTe6", "space_group": "C2/m", "property": "relaxed structure and formation energy", "method": {"name": "r²SCAN+rVV10", "program": "dft"}, "notes": ["DFT took every step of the relaxation. No distortion of lower symmetry was looked for, except any that an order of spins or orbitals brings, so the crystal may be unstable against one.", "The values with spin–orbit coupling rest on a further run, with no atom moved. All the others leave it out.", "The hull is built from a list of measured and predicted phases of these elements, in the same method. Most of those were relaxed by a learned potential and then loosely by DFT, which in a few left the potential's cell as it was.", "In our tests the cohesive energies of 22 transition metals missed by 0.4 eV per atom on average, and a compound carries its elements' errors in proportion.", "The states at the Fermi level are averaged over about 0.1 eV.", "A label such as Ag1 counts that element's sites, in the structure's order.", "Our list of phases has no other structure of this formula, so none was compared."], "values": {"formation_energy_eV_per_atom": -0.664, "energy_above_hull_meV_per_atom": 84, "cohesive_energy_eV_per_atom": 3.77, "band_gap_eV": 0.0, "states_at_fermi_level_per_eV_per_atom": 0.34, "unenhanced_sommerfeld_coefficient_mJ_per_K2_per_mol_of_atoms": 0.8, "density_g_per_cm3": 6.69, "volume_Å3_per_atom": 27.73, "magnetic_order": "none", "formation_energy_with_spin_orbit_eV_per_atom": -0.658, "band_gap_with_spin_orbit_eV": 0.0, "states_at_fermi_level_with_spin_orbit_per_eV_per_atom": 0.33, "dimensions_of_bonding": 3, "is_polar": false, "nearest_neighbours_Å": {"Ag–Te": 2.86, "Ge–Te": 2.95, "Y–Te": 3.05}, "neighbours": {"Ag1": "6 Te (4 at 2.95 and 2 at 3.12 Å) [AgTe₆ octahedron]", "Ag2": "5 Te (1 at 2.86, 2 at 2.91 and 2 at 3.01 Å) [AgTe₅ square pyramid]", "Y": "6 Te at 3.05 to 3.12 Å [YTe₆ octahedron, angles 86 to 99°]", "Ge": "6 Te (2 at 2.95 and 4 at 2.99 Å) [GeTe₆ octahedron]", "Te1": "3 Ag (1 at 2.86 and 2 at 3.01 Å), 1 Ge at 2.95 Å and 2 Y at 3.05 Å", "Te2": "3 Ag (2 at 2.91 and 1 at 3.12 Å) and 3 Y (2 at 3.07 and 1 at 3.10 Å)", "Te3": "2 Ag at 2.95 Å, 2 Ge at 2.99 Å and 1 Y at 3.12 Å"}, "shortest_distances_of_other_pairs_Å": {"Ag–Y": 3.71, "Ag–Ag": 3.87}, "lowest_mixture_of_other_formulas": [{"formula": "Ag2Te", "space_group": "P2_1/c", "share_of_atoms": 0.375, "formation_energy_eV_per_atom": -0.081, "structure_is_from": "the Materials Project"}, {"formula": "Y2Te3", "space_group": "Fddd", "share_of_atoms": 0.347, "formation_energy_eV_per_atom": -1.685, "structure_is_from": "the Materials Project"}, {"formula": "GeTe", "space_group": "R-3m", "share_of_atoms": 0.167, "formation_energy_eV_per_atom": -0.069, "structure_is_from": "Alexandria"}, {"formula": "YTe3", "space_group": "Cmcm", "share_of_atoms": 0.111, "formation_energy_eV_per_atom": -1.081, "structure_is_from": "the Materials Project"}], "energy_above_that_mixture_meV_per_atom": 84}, "structure": {"cell": {"a": 19.277, "b": 4.236, "c": 8.311, "beta": 101.34}, "sites": [["Ag", "2a", 0, 0, 0], ["Ag", "4i", 0.3051, 0, 0.6747], ["Y", "4i", 0.3286, 0, 0.1825], ["Ge", "2c", 0, 0, 0.5], ["Te", "4i", 0.1557, 0, 0.5495], ["Te", "4i", 0.165, 0, 0.081], ["Te", "4i", 0.4938, 0, 0.2442]], "relaxed_in": "r²SCAN+rVV10", "before_relaxation": {"source": "a calculated one from the Alexandria database", "space_group": "C2/m", "cell": {"a": 20.554, "b": 4.224, "c": 8.195, "beta": 102.43}, "sites": [["Ag", "2a", 0, 0, 0], ["Ag", "4i", 0.2897, 0, 0.643], ["Y", "4i", 0.3253, 0, 0.178], ["Ge", "2c", 0, 0, 0.5], ["Te", "4i", 0.1473, 0, 0.5435], ["Te", "4i", 0.1712, 0, 0.0943], ["Te", "4i", 0.4837, 0, 0.2312]]}}, "notes_on_the_results": {"notes": ["Through its 6 Te, Ag1 shares edges with 2 Ag, 4 Y and 2 Ge, and corners with 4 Ag (Ag–Te–Ag 102°), 2 Y and 4 Ge. Through its 5 Te, Ag2 shares edges with 4 Ag and 4 Y, and corners with 2 Ag (Ag–Te–Ag 102°), 4 Y and 3 Ge. Through its 6 Te, Y shares edges with 6 Ag, 4 Y and 2 Ge, and corners with 5 Ag. Through its 6 Te, Ge shares edges with 2 Ag, 4 Y and 2 Ge, and corners with 10 Ag.", "The formation energy is relative to fcc Ag, hcp Y (ferromagnetic in r²SCAN+rVV10, unlike the real metal; the moments lower that metal by about 40 meV per Y atom), diamond Ge and trigonal Te.", "No lower state came from starting with parallel spins.", "Its Fermi level lies about 0.8 eV below a gap of about 0.5 eV, with 1 hole between them for every 12 atoms."], "on_the_method": {"known_error": "On compounds with a large volume per atom in our tests, it missed measured formation enthalpies by 0.06 eV per atom and volumes by 1.7% on average. Its competing phases and elements may have used any of our builds. Put on one zero, their energies agreed within 0.13 meV per atom in nine of ten, but about one magnetic run in fifty ended in another state."}}, "run_times": {"relaxation_and_ground_state": ["The learned potential PET-MAD, first guess at the structure, which DFT may not use (12 atoms): 12 s on 4 vCPUs (AMD EPYC).", "r²SCAN+rVV10 single point, 2 runs (12 atoms, 36 k-points, spin-polarised): 32 to 33 s each on 4 vCPUs (Intel Xeon).", "r²SCAN+rVV10 single point, 8 runs (12 atoms): from 7 s to 24 s (both of those: 120 k-points, spin-polarised, light settings) on 16 vCPUs, summing to 2.0 min.", "r²SCAN+rVV10 relaxation, 3 runs (12 atoms): from 24 s (60 k-points, 8 steps) to 39 s (135 k-points, 8 steps) on 16 vCPUs (Intel Xeon), summing to 97 s.", "r²SCAN+rVV10 single point with band energies (12 atoms, 144 k-points, bands at 225 k-points): 24 s on 16 vCPUs (AMD EPYC).", "r²SCAN+rVV10 single point with density of states (12 atoms, 64 k-points, 512-point k-mesh for the density of states): 23 s on 16 vCPUs (Intel Xeon).", "r²SCAN+rVV10+SOC single point with density of states (12 atoms, 64 k-points, 512-point k-mesh for the density of states): 46 s on 16 vCPUs (AMD EPYC).", "Together these used 88 vCPU-minutes."]}}